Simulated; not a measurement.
{"formula": "K2MnV2O7", "space_group": "P-42_1m", "property": "effective masses", "method": {"name": "r²SCAN+U without spin–orbit coupling or phonons, as the bare bands' conductivity masses, averaged over each edge's carriers at 300 K", "program": "The DFT code and BoltzTraP2 26.3.1"}, "notes": ["A carrier's mass is the harmonic mean over directions.", "The distance to the next band is the least at one k-point, among the states within 0.1 eV of the edge.", "The moments are held in their order, which a real crystal may have lost at 300 K. Another order, even of nearly the same energy, can halve or double a heavy mass.", "Values are capped at 50 mₑ. A heavier mass is only rough, and the interpolation's noise can make it far too light.", "These masses can depend strongly on the U, and with the same U two codes differed by a quarter in one of our tests. Real carriers in such a crystal may hop as small polarons, which are left out.", "The remaining notes are on the crystal's structure and ground state.", "In our tests on oxides of divalent Mn or Ni, the gap in r²SCAN with a U was mostly too narrow, by up to 1.8 eV.", "r²SCAN+U can choose the wrong magnetic order, or give one to a crystal that really has none."], "caution": "Some of these results are doubtful; see the notes after them.", "structure": {"cell": {"a": 8.607, "c": 5.527}, "sites": [["K", "4e", 0.1612, 0.6612, 0.4904], ["Mn", "2a", 0, 0, 0], ["V", "4e", 0.3597, 0.8597, 0.0566], ["O", "2c", 0, 0.5, 0.8401], ["O", "4e", 0.3549, 0.8549, 0.7582], ["O", "8f", 0.0877, 0.1852, 0.8215]], "relaxed_in": "r²SCAN+U (U = 1.7 eV on Mn and 1 eV on V)", "starting_structure": "a calculated one from the Materials Project"}, "values": {"electron_mass_mₑ": 15, "electron_masses_by_direction_mₑ": {"in the ab plane": 11, "along c": 38}, "electron_density_of_states_mass_mₑ": 13, "effective_density_of_conduction_states_at_300_K_per_cm3": 1.2e+21, "conduction_bottom_at": "R", "distance_to_the_next_conduction_band_of_its_spin_eV": 0.0, "hole_mass_mₑ": 14, "hole_masses_by_direction_mₑ": {"in the ab plane": "over 50", "along c": 4.9}, "hole_density_of_states_mass_mₑ": 10, "effective_density_of_valence_states_at_300_K_per_cm3": 8.5e+20, "valence_top_at": "A", "distance_to_the_next_valence_band_of_its_spin_eV": 0.62}, "ground_state": {"method": "r²SCAN+U", "program": "dft", "energy_above_hull_meV_per_atom": 0, "magnetic_order": "antiferromagnetic"}, "notes_on_the_results": {"notes": ["Holes, whose edge lies at A: 130 mₑ in the ab plane and 4.92 along c, with a harmonic mean of 13.7. Their density-of-states mass, with all bands and valleys, is 10.4 mₑ. At the edge's own wavevector, the next band of its spin lies 0.75 eV lower. Among the states within 0.1 eV of the edge, that vertical distance falls to about 0.62 eV."], "on_the_method": {"known_error": "We have no test on magnets or on bands as narrow as its electrons' and holes', whose masses depend strongly on the functional and the U, and whose real carriers often hop as small polarons."}}, "run_times": {"this_property": ["r²SCAN+U single point with band energies, 4 runs (24 atoms, 90 k-points, spin-polarised): from 38 s (bands at 26 k-points) to 2.8 min (bands at 320 k-points) on 16 vCPUs (AMD EPYC), summing to 7.4 min.", "BoltzTraP2, band interpolation and Boltzmann transport (24 atoms, 12 bands, 124 irreducible k-points): 4 s on 4 vCPUs (Intel Xeon).", "Together these used 2.0 vCPU-hours."]}}